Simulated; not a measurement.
{"material": "amorphous Si₈₂Al₁₈ oxynitride with 23% N", "nominal_atomic_percent": {"Al": 6.63, "N": 14.52, "O": 48.62, "Si": 30.22}, "how_its_cells_were_made": "The learned potential PET-MAD-S 1.6 cooled 6 melts of about 102 atoms (starting temperature 3900 to 4400 K) at 86 to 96 K/ps, with its pressure corrected to DFT's, to 45% of their starting temperature, and then to 300 K in a few ps. VASP, in r²SCAN+rVV10 without spin, then relaxed each glass's atoms and volume at 0 K. Springs kept the hot anions from pairing. So fast a quench leaves more disorder than a real glass has, and the composition may really crystallise or unmix.", "cell": "Number 2 of 6. One cell's values scatter about the glass's.", "atoms_in_the_cell": {"Al": 7, "N": 15, "O": 50, "Si": 31}, "structure": {"method": "A learned potential's quench, last relaxed in r²SCAN+rVV10 by our DFT code.", "cubic_cell_side_angstrom": 11.112, "positions_angstrom": {"Al": [[0.85, 10.42, 9.37], [8.52, 0.58, 7.12], [9.51, 3.53, 4.16], [2.19, 9.13, 7.34], [3.51, 8.99, 2.08], [0.69, 8.38, 11.03], [1.04, 4.84, 7.16]], "N": [[6.84, 9.45, 3.54], [7.2, 10.97, 6.01], [0.05, 3.33, 7.77], [9.87, 1.3, 6.09], [2.26, 5.3, 8.52], [5.68, 8.52, 6.03], [9.08, 7.81, 7.9], [7.21, 10.66, 0.79], [2.07, 5.3, 0.28], [8.41, 2.35, 7.83], [1.28, 3.25, 10.29], [3.44, 7.81, 7.69], [10.57, 2.18, 3.6], [8.21, 5.46, 7.52], [5.09, 9.49, 1.37]], "O": [[9.94, 0.54, 0.77], [4.84, 10.47, 4.9], [5.99, 5.87, 3.52], [8.07, 6.5, 10.04], [3.23, 5.53, 3.72], [7.7, 8.08, 1.31], [5.14, 3.73, 7.62], [8.74, 5.7, 1.22], [1.54, 7.78, 9.62], [2.56, 10.02, 3.06], [10.53, 9.19, 9.95], [4.38, 7.97, 3.53], [1.55, 4.55, 5.54], [9.11, 10.94, 4.01], [4.35, 6.38, 1.55], [5.91, 3.4, 2.76], [10.49, 5.21, 10.63], [3.96, 3.61, 5.28], [4.68, 11.01, 10.29], [0.78, 8.36, 3.97], [2.57, 10.43, 8.66], [2.36, 7.96, 1.08], [2.38, 9.51, 5.7], [6.47, 4.04, 5.32], [10.66, 7.67, 1.23], [3.83, 6.77, 10.19], [5.24, 1.25, 1.39], [0.42, 9.46, 7.78], [6.14, 7.24, 8.31], [1.15, 10.24, 0.1], [8.32, 1.25, 10.14], [4.87, 5.95, 6.28], [8.28, 3.86, 10.28], [6.2, 2.43, 9.55], [3.78, 1.69, 8.61], [0.3, 0.93, 9.23], [6.81, 1.1, 3.63], [9.68, 4.01, 5.77], [4.03, 3.81, 10.05], [0.18, 3.77, 1.68], [9.08, 10.46, 8.18], [2.1, 3.13, 3.37], [1.16, 1.21, 1.75], [9.43, 7.63, 3.22], [10.91, 9.93, 2.25], [8.25, 4.38, 3.43], [0.59, 11.01, 4.55], [7.82, 2.04, 1.46], [5.01, 10.65, 7.72], [11.1, 6.22, 6.93]], "Si": [[6.69, 4.41, 3.76], [3.13, 6.59, 0.52], [7.51, 10.91, 4.32], [6.77, 9.34, 1.81], [10.35, 0.78, 4.59], [2.54, 4.41, 9.93], [5.71, 10.27, 6.33], [2.76, 6.9, 8.93], [4.81, 2.93, 8.95], [10.8, 8.44, 2.81], [9.75, 2.82, 6.87], [0.26, 11.09, 1.22], [9.95, 9.17, 8.38], [2.67, 4.17, 4.49], [7.82, 2.57, 9.36], [5.12, 4.35, 6.15], [1.62, 9.78, 4.34], [0.51, 2.46, 9.06], [4.01, 0.1, 8.84], [7.69, 6.78, 8.45], [5.42, 8.99, 4.41], [0.6, 4.42, 0.27], [8.36, 0.8, 0.55], [4.49, 6.32, 3.15], [5.48, 10.96, 0.58], [9.56, 6.33, 7.2], [0.77, 2.54, 2.63], [6.42, 1.93, 2.3], [8.85, 5.27, 10.74], [5.01, 7.37, 7.09], [8.97, 7.2, 1.7]]}}, "density": {"method": "The volume that VASP's r²SCAN+rVV10 gave after the learned potential's quench.", "known_error": "It was 4% from the measured density (root mean square) in 45 oxide glasses and dense films.", "g_per_cm3": 2.5}, "thermal_conductivity": {"method": "Calculated by the harmonic theory of Allen and Feldman, in r²SCAN+rVV10 without spin, by our plane-wave PAW DFT code. That relaxed the cell's atoms again at its volume, to 0.003 eV/Å, and found its force constants by perturbation theory, at 500 eV and Γ. They were interpolated to 4×4×4 wavevectors, with the long-ranged forces of the Born charges. A mode's diffusivity sums its couplings to the others by the heat flux, and we gave that sum's delta function a Gaussian's standard deviation of 1.5 meV, which is four spacings of the lower half of the modes. The modes have Bose–Einstein statistics, and the structure is frozen at every temperature. Anharmonicity, the long free paths of sound waves, any electrons' heat and a film's interfaces are left out.", "known_error": "It usually reads low, and it failed its check on films. For about 55 bulk oxide glasses at room temperature, it gave a median 0.8 of the measured value, and 0.65 to 1.1 for eight in ten. About a quarter of those were measured as diffusivities, which we multiplied by our own heat capacities. For 19 oxide and nitride films the median was 0.8 too, but that range was 0.5 to 1.6, and it predicted the changes between one laboratory's films no better than assuming none. In–Zn and In–Ga–Zn oxides read 0.45 to 0.75, and no oxide of Hf or Zr could be checked. Other temperatures are nearly unchecked, and the cold values can be much lower still, as Si₃N₄'s was at 100 K.", "at_300_k_w_per_m_k": 0.993, "along_x_y_and_z_at_300_k_w_per_m_k": [0.959, 0.969, 1.05], "by_temperature_w_per_m_k": {"100 K": 0.445, "150 K": 0.652, "200 K": 0.802, "250 K": 0.911, "300 K": 0.993, "400 K": 1.11, "500 K": 1.17, "600 K": 1.22}}, "dielectric_response": {"method": "Perturbation theory in r²SCAN+rVV10 by our DFT code, on a shifted 2×2×2 mesh, with the ions' part from the harmonic modes at Γ. One soft mode can dominate that part in a cell.", "known_error": "These weren't themselves checked against measurements. In 356 oxide cells both constants were a median 2% above those of a method in VASP, whose static constant erred by about 25% against measured oxides. That one was 1.6 to 1.8 times too high for five of nine films with much La or Zr, and only 0.4 to 0.6 of the four highest measured constants, those of Nb₂O₅, SrTa₂O₆, LaLuO₃ and a bismuth borate.", "electronic_dielectric_constant": 2.6, "static_dielectric_constant": 5.09, "mean_born_charges_e": {"Al": 2.74, "N": -1.99, "O": -1.73, "Si": 3.13}}, "run_times": ["r²SCAN+rVV10 relaxation, perturbation theory with a field and Allen–Feldman sums in our DFT code (103 atoms): 397 s on 16 vCPUs (AMD EPYC)."]}